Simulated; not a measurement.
{"formula": "Ag2Sn3Se4", "space_group": "C2/m", "property": "electric field gradients and quadrupole couplings", "method": {"name": "r²SCAN+rVV10", "program": "dft", "known_error": "In our tests on 74 crystals, 83 quadrupole couplings of various elements lay typically 10% from the measured ones, and within 25% four times in five, though small ones can be far off."}, "notes": ["The gradients are for atoms at rest. Vzz is the tensor's principal value of largest size. A site's number counts its element's sites in the structure's order.", "Spin–orbit coupling is left out, which can move the gradients at and beside Sn. In our tests it moved some heavy elements' by next to nothing, and Bi's in Bi₂Se₃ by over half.", "The remaining notes are on the crystal's structure and ground state.", "r²SCAN+rVV10 puts Cu's and Ag's filled d levels too high, so such a compound's gap is typically 0.6 to 1.1 eV too narrow, and can close."], "structure": {"cell": {"a": 13.814, "b": 4.287, "c": 9.488, "beta": 127.76}, "sites": [["Ag", "4i", 0.3123, 0, 0.6225], ["Sn", "2a", 0, 0, 0], ["Sn", "4i", 0.3775, 0, 0.2548], ["Se", "4i", 0.0627, 0, 0.3623], ["Se", "4i", 0.317, 0, 0.9146]], "relaxed_in": "r²SCAN+rVV10", "starting_structure": "a calculated one from the Alexandria database"}, "values": {"sites": {"Ag": {"Vzz_1e21_V_per_m2": 2.58, "asymmetry": 0.46, "Vzz_axis": "at 82° to its shortest bond (to Se)"}, "Sn1": {"Vzz_1e21_V_per_m2": -5.21, "asymmetry": 0.1}, "Sn2": {"Vzz_1e21_V_per_m2": -6.13, "asymmetry": 0.07}, "Se1": {"Vzz_1e21_V_per_m2": -10.8, "asymmetry": 0.4}, "Se2": {"Vzz_1e21_V_per_m2": 3.56, "asymmetry": 0.07}}}, "ground_state": {"method": "r²SCAN+rVV10", "program": "dft", "energy_above_hull_meV_per_atom": 73, "magnetic_order": "none"}, "notes_on_the_results": {"notes": ["By Löwdin's projections, Ag's d orbitals hold 9.89 electrons, and dxy + dx²−y² − (dxz + dyz)/2 − dz² is −0.01, with z along the axis of Vzz. These counts move charge from anions to cations, so they compare only between sites with like neighbours, and to about 0.03 electron. A positive imbalance makes Vzz more positive, but uneven p orbitals, which aren't counted, often outweigh it."]}, "run_times": {"this_property": ["r²SCAN+rVV10 single point with electric field gradients (9 atoms, 200 k-points): 16 s on 16 vCPUs (AMD EPYC).", "r²SCAN+rVV10 single point (9 atoms, 200 k-points): 12 s on 16 vCPUs (AMD EPYC).", "Together these used 7.5 vCPU-minutes."]}}